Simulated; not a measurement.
{"formula": "ZrAg", "space_group": "P4/nmm", "property": "Bader charges", "method": {"name": "r²SCAN, with Bader's analysis of the density", "program": "our DFT code", "known_error": "In our tests on over 100 crystals, our DFT code's and VASP's mean charges of an element differed by 0.01 e in the median, and by about 0.3 e at most, in perchlorates, where our DFT code's match a calculation with all the electrons."}, "notes": ["A Bader charge is not an oxidation state: in a salt it's usually smaller, and in an alloy it also counts how the atoms share the space.", "Our own script averages the atoms' charges, and gives any maximum of the density on a bond between two like atoms of a non-metal or metalloid to those atoms.", "Electrons between the atoms, as in an electride, count as an atom's unless the density has a maximum there."], "caution": "Some of these results are doubtful; see the notes after them.", "structure": {"origin_choice": 2, "cell": {"a": 3.48, "c": 6.607}, "sites": [["Zr", "2c", 0.25, 0.25, 0.1443], ["Ag", "2c", 0.25, 0.25, 0.6128]], "relaxed_in": "r²SCAN", "starting_structure": "a measured one from the Crystallography Open Database"}, "values": {"mean_charges_e": {"Zr": null, "Ag": -0.78}, "mean_basin_volumes_Å3": {"Zr": 18.2, "Ag": 21.2}, "electrons_outside_the_atoms_per_formula_unit": null}, "ground_state": {"method": "r²SCAN", "program": "our DFT code", "energy_above_hull_meV_per_atom": 0, "magnetic_order": "none"}, "notes_on_the_results": {"notes": ["The density has maxima away from the nuclei, whose 0.11 electrons per formula unit belong to no atom.", "Some are so faint that a small change of the density could remove them. Zr has +0.89 e with them and about +0.78 without, so its charge is not settled."]}, "run_times": {"this_property": ["Our DFT code, r²SCAN single point with Bader charges (4 atoms, 2,700 k-points): 27 s on 4 vCPUs (Intel Xeon)."]}}